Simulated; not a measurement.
{"formula": "Tl2MnBr5", "space_group": "P4/mmm", "property": "relaxed structure and formation energy", "method": {"name": "r²SCAN+U+rVV10 (U = 1.7 eV on Mn)", "program": "our DFT code", "known_error": "On oxides and halides with a U in our tests, it missed measured formation enthalpies by 0.03 eV per atom and volumes by 2% on average. Its competing phases and elements may have used any of our builds. Put on one zero, their energies agreed within 0.13 meV per atom in nine of ten, but about one magnetic run in fifty ended in another state."}, "notes": ["A learned potential took the relaxation's first steps, and DFT finished it. No distortion of lower symmetry was looked for, except any that an order of spins or orbitals brings, so the crystal may be unstable against one.", "The values with spin–orbit coupling rest on a further run, with no atom moved and the spins started along c. All the others leave it out. In our tests on six compounds, our DFT code and VASP differed by 0.01 eV per atom on average in the coupling's effect on the formation energy.", "The hull is built from a list of measured and predicted phases of these elements, in the same method. Most of those were relaxed by a learned potential and then loosely by DFT, which in a few left the potential's cell as it was.", "The energies of the metals with a U, and of O₂, F₂ and Cl₂, each have a shift that is fitted to measured formation enthalpies.", "The states at the Fermi level are averaged over about 0.1 eV.", "A label such as Br1 counts that element's sites, in the structure's order.", "The formation energy is relative to hcp Tl, Mn's fitted energy and solid Br₂.", "r²SCAN+U+rVV10 can choose the wrong magnetic order, or give one to a crystal that really has none."], "caution": "Some of these results are doubtful; see the notes after them.", "values": {"formation_energy_eV_per_atom": -0.895, "energy_above_hull_meV_per_atom": 98, "band_gap_eV": 0.0, "states_at_fermi_level_per_eV_per_atom": 0.15, "unenhanced_sommerfeld_coefficient_mJ_per_K2_per_mol_of_atoms": 0.36, "density_g_per_cm3": 5.52, "volume_Å3_per_atom": 32.48, "magnetic_order": "ferromagnetic", "kind_of_order_is_decided_in_this_method": true, "net_moment_μB_per_formula_unit": 4.0, "formation_energy_with_spin_orbit_eV_per_atom": -0.846, "band_gap_with_spin_orbit_eV": 0.0, "states_at_fermi_level_with_spin_orbit_per_eV_per_atom": 0.16, "dimensions_of_bonding": 3, "is_polar": false, "nearest_neighbours_Å": {"Mn–Br": 2.53, "Tl–Br": 3.57}, "neighbours": {"Tl": "10 Br (2 at 3.57 and 8 at 3.58 Å)", "Mn": "6 Br (4 at 2.53 and 2 at 2.54 Å) [MnBr₆ octahedron]", "Br1": "2 Mn at 2.54 Å (180° apart) and 4 Tl at 3.57 Å", "Br2": "1 Mn at 2.53 Å and 4 Tl at 3.58 Å"}, "lowest_mixture_of_other_formulas": [{"formula": "TlMnBr3", "space_group": "Pnma", "share_of_atoms": 0.625, "formation_energy_eV_per_atom": -1.159, "structure_is_by_analogy": true}, {"formula": "Tl2Br3", "space_group": "C2/c", "share_of_atoms": 0.208, "formation_energy_eV_per_atom": -0.826, "structure_is_from": "the Materials Project"}, {"formula": "TlBr3", "space_group": "C2/m", "share_of_atoms": 0.167, "formation_energy_eV_per_atom": -0.577, "structure_is_by_analogy": true}], "energy_above_that_mixture_meV_per_atom": 98}, "structure": {"cell": {"a": 7.149, "c": 5.084}, "sites": [["Tl", "2e", 0, 0.5, 0.5], ["Mn", "1a", 0, 0, 0], ["Br", "1b", 0, 0, 0.5], ["Br", "4j", 0.2507, 0.2507, 0]], "relaxed_in": "r²SCAN+U+rVV10 (U = 1.7 eV on Mn)", "before_relaxation": {"source": "a calculated one, made by putting other elements into a structure from the Materials Project or the Crystallography Open Database and relaxing it with the learned potential PET-OMat", "space_group": "P4/mmm", "cell": {"a": 7.314, "c": 5.252}, "sites": [["Tl", "2e", 0, 0.5, 0.5], ["Mn", "1a", 0, 0, 0], ["Br", "1b", 0, 0, 0.5], ["Br", "4j", 0.2411, 0.2411, 0]]}}, "notes_on_the_results": {"notes": ["Through its 10 Br, Tl shares faces with 6 Tl and 4 Mn, and corners with 10 Tl. Through its 6 Br, Mn shares faces with 8 Tl, and corners with 2 Mn (Mn–Br–Mn 180°).", "Another structure of this formula, one from OQMD in space group I4mm, lies 3 meV per atom below the crystal, which counts as a tie, and has nearly the same volume.", "The Mn ions lie on a symmetry axis and, by a rough count from the net moment, may have their d level partly filled. Uniform strains that split it led to no clearly lower state, but no run started from a Jahn–Teller distortion that alternates from ion to ion. So r²SCAN+U+rVV10 could have missed a gap that needs such a distortion, or an order of the orbitals or charges.", "Occupations of the d shells' natural orbitals, out of 1 for each spin, with U = 1.7 eV on Mn: Mn, majority 1.00 × 3, 0.91, 0.85 and minority 0.20, 0.15, 0.05 × 3.", "The electrons with a U may settle in several states, and this is the lowest that a search found in this cell.", "Its electrons could fill whole bands, but these overlap the next by at least 0.96 eV.", "The crystal comes out as a metal with its U, which suits insulators: a U favours moments, and an order of charges or orbitals that would open a gap can be missed."]}, "run_times": {"relaxation_and_ground_state": ["Our DFT code, r²SCAN+U+rVV10 single point, 11 runs (spin-polarised): from 8 s (8 atoms, 24 k-points, light settings) to 27 s (16 atoms, 3×3×3 k-mesh) on 4 vCPUs (Intel Xeon), summing to 3.0 min.", "Our DFT code, r²SCAN+U+rVV10 single point, 6 runs (spin-polarised, light settings): from 6 s to 12 s (both of those: 16 atoms, 64 k-points) on 16 vCPUs, summing to 53 s.", "Our DFT code, r²SCAN+U+rVV10 search for the lowest filling of the orbitals, 3 runs (spin-polarised, light settings): from 17 s (8 atoms, 8 k-points) to 53 s (16 atoms, 4 k-points) on 4 vCPUs (Intel Xeon), summing to 1.7 min.", "Our DFT code, r²SCAN+U+rVV10 relaxation, 8 runs (spin-polarised): from 12 s (16 atoms, 32 k-points, 5 steps) to 52 s (16 atoms, 72 k-points, 6 steps) on 16 vCPUs, summing to 3.1 min.", "Our DFT code, r²SCAN+U+rVV10 single point with band energies, 2 runs (8 atoms, 384 k-points, spin-polarised): 14 s (bands at 108 k-points) and 16 s (bands at 13 k-points) on 16 vCPUs (Intel Xeon).", "Our DFT code, r²SCAN+U+rVV10 single point with density of states (8 atoms, 64 k-points, 512-point k-mesh for the density of states, spin-polarised): 6 s on 16 vCPUs (AMD EPYC).", "Our DFT code, r²SCAN+U+rVV10+SOC single point with density of states (8 atoms, 64 k-points, 512-point k-mesh for the density of states): 27 s on 16 vCPUs (Intel Xeon).", "Together these used 1.7 vCPU-hours."]}}